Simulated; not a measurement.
{"formula": "HfNiRuZn", "space_group": "Pmmm", "property": "electric field gradients and quadrupole couplings", "method": {"name": "r²SCAN", "program": "our DFT code", "known_error": "In our tests on 74 crystals, 83 quadrupole couplings of various elements lay typically 10% from the measured ones, and within 25% four times in five, though small ones can be far off."}, "notes": ["The gradients are for atoms at rest. Vzz is the tensor's principal value of largest size. A coupling is the size of eQVzz/h, for the isotope's tabulated quadrupole moment Q (Stone, IAEA, INDC(NDS)-0833, 2021).", "Spin–orbit coupling is left out, which can move the gradients at and beside Hf. In our tests it moved some heavy elements' by next to nothing, and Bi's in Bi₂Se₃ by over half.", "The gradient at Ni is less sure than the known error says. In our repeats of gradients over 0.3 × 10²¹ V/m² that passed our other checks, our DFT code's and VASP's sizes differed by over a quarter at 17 of 48 sites of Ni and 12 of 44 of Ir, against 4% of all others."], "caution": "Some of these results are doubtful; see the notes after them.", "structure": {"cell": {"a": 3.372, "b": 4.081, "c": 4.148}, "sites": [["Hf", "1a", 0, 0, 0], ["Ni", "1d", 0.5, 0, 0.5], ["Ru", "1f", 0.5, 0.5, 0], ["Zn", "1g", 0, 0.5, 0.5]], "relaxed_in": "r²SCAN", "starting_structure": "a calculated one from the Alexandria database"}, "values": {"sites": {"Hf": {"Vzz_1e21_V_per_m2": 8.36, "asymmetry": 0.57, "isotope": "177Hf", "quadrupole_coupling_size_MHz": 682, "highest_NQR_line_MHz": 141}, "Ni": {"Vzz_1e21_V_per_m2": 3.28, "asymmetry": 0.82, "isotope": "61Ni", "quadrupole_coupling_size_MHz": 12.8, "highest_NQR_line_MHz": 7.1}, "Ru": {"Vzz_1e21_V_per_m2": -9.47, "asymmetry": 0.4, "isotope": "101Ru", "quadrupole_coupling_size_MHz": 105, "highest_NQR_line_MHz": 30.7}, "Zn": {"Vzz_1e21_V_per_m2": -3.03, "asymmetry": 0.65, "Vzz_axis": "along c", "isotope": "67Zn", "quadrupole_coupling_size_MHz": 8.93, "highest_NQR_line_MHz": 2.5}}}, "ground_state": {"method": "r²SCAN", "program": "our DFT code", "energy_above_hull_meV_per_atom": 94, "magnetic_order": "none"}, "notes_on_the_results": {"notes": ["At Hf, Ni and Ru, a coarser mesh of k-points may change the gradient by up to a quarter, or by 0.04 × 10²¹ V/m² where it is small.", "Where the asymmetry is near 1, Vzz's sign and axis say little."]}, "run_times": {"this_property": ["Our DFT code, r²SCAN single point with electric field gradients, 2 runs (4 atoms): 23 s (6,664 k-points) and 71 s (17,328 k-points) on 16 vCPUs (Intel Xeon)."]}}